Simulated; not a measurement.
{"formula": "Li3AmSb2", "space_group": "P-3m1", "property": "lattice thermal conductivity", "of": {"temperature_K": 600}, "method": {"name": "the phonons' Boltzmann equation with three-phonon, four-phonon and isotope scattering but none by electrons or spins, and wave-like tunnelling between branches, on forces from r²SCAN", "program": "The DFT code, phono3py 4.13 and FourPhonon 1.3, with our own scripts for the force constants", "known_error": "In our tests near 300 K, some in PBEsol, crystals that were too anharmonic for this method or had imaginary modes came out at 0.3 to 4 times the measured value."}, "notes": ["The crystal is taken as perfectly ordered, and any mixing of its elements on one kind of site, as in a solid solution, would usually lower the conductivity, and greatly if their masses differ widely.", "The forces are those of the antiferromagnetic state that was calculated, at 0 K. Heat that the spins carry is left out, and so is their scattering of phonons. That scattering would lower the lattice's part, above all where the spins are disordered. In r²SCAN the crystal has no gap, or one of under 0.1 eV. Heat that electrons carry, which is most of a good metal's, is left out, and so is their scattering of phonons. In our test, InAs, InSb and black phosphorus, whose calculated gaps are under 0.1 eV, came within 13% of their measured conductivities. Cu, TiC and θ-TaN came within 15% of the lattice's part in published calculations that have that scattering, but W was 4 times as high. Al was about 2 to 3.5 times as high as published even without it. TiN, HfN, TaC and NbC, which were checked for their high values, were 4 to 9 times as high as published lattice parts.", "The supercells' electrons are smeared by 0.2 eV, which weakens any anomaly that comes from the Fermi surface.", "Am is taken as one isotope, and the defects that radioactive decay leaves in a real crystal, which lower its conductivity, are left out.", "Wavevectors q are in the reciprocal axes of the conventional cell.", "The vibrations are calculated without spin–orbit coupling, which can shift them with such heavy atoms.", "We haven't tested the vibrations of any compound of Np, Pu, Am or Cm against measurement.", "The remaining notes are on the crystal's structure and ground state.", "Nearly all the compounds of Am from which the hull is built are copies of like elements' compounds, so a missing competing phase is likelier than usual.", "A partly filled 5f shell has several states in r²SCAN, and a calculation can end in one that is up to 0.1 eV per atom above the lowest, with another gap and another ranking of the magnetic orders. In our tests, r²SCAN's volumes for metals with moments on americium ran from 4 to 15% too large. In our tests against measurement, r²SCAN bound trivalent americium too weakly, by about 0.8 eV for each Am atom, and tetravalent by 0.4. So it can make americium divalent where it really isn't.", "The ground state's moments on americium are the spins alone, without the orbital moments that spin–orbit coupling brings. In trivalent americium, the usual kind, the orbital moment cancels the spin, so americium may really have no moment.", "DFT can miss strong correlation in the 5f bands of americium, so the real states at the Fermi level may be quite different.", "r²SCAN can give a metal moments that are too large, or that the real one lacks, and can choose the wrong order."], "caution": "Some of these results are doubtful; see the notes after them.", "structure": {"cell": {"a": 4.606, "c": 7.29}, "sites": [["Li", "1a", 0, 0, 0], ["Li", "2d", "1/3", "2/3", 0.147], ["Am", "1b", 0, 0, 0.5], ["Sb", "2d", "1/3", "2/3", 0.7527]], "relaxed_in": "r²SCAN", "starting_structure": "a guess, made by putting other elements into another crystal's structure, with its cell estimated from like compounds, by learned potentials and a fit to DFT's volumes"}, "values": {"conductivity_W_per_m_K": null}, "ground_state": {"method": "r²SCAN", "program": "dft", "energy_above_hull_meV_per_atom": 1, "magnetic_order": "antiferromagnetic"}, "notes_on_the_results": {"notes": ["The conductivity isn't settled, since in displacements as large as thermal motion's at 600 K the cubic forces are 33.9% of the harmonic ones, and we trust force constants of the lattice at rest only up to 30%. The fitted force constants give no imaginary phonon.", "Its phonons' widths are on average 8.8% of their frequencies, where we trust this perturbation theory only up to 8%. Without four-phonon scattering, whose calculated rates are unsure once they are so high, the mean width would be 2.7%. The solution itself came to 1.96 W/(m K), as a mean over directions. That and the figures below may be far off, and count as no values. In our tests, crystals that were too anharmonic mostly came out at 0.4 to 0.9 times their measured conductivities, but CuI at 4 times. The force constants were fitted to the forces in 62 randomly displaced supercells, without the long-range forces of Born charges, which need a gap.", "By direction, the solution came to 2.05 W/(m K) in the plane of a and b, and 1.77 along c.", "The heat capacity is 1.81 MJ/(m³ K). In displacements as large as classical thermal motion's, the cubic forces are 34% of the harmonic ones. The strongest bonds set that figure, which says little of a loosely held atom. Over all the modes, most of which carry little heat, the phonons' widths are on average 8.8% of their frequencies, and would be 2.7% without four-phonon scattering. Four-phonon collisions make 26% of the scattering of those that carry the heat.", "Half of the heat is carried by phonons below 37 cm⁻¹, and nine tenths below 61, in a spectrum that reaches 383 and whose widest gap runs from 119 to 191. Half is carried by free paths of over 27 nm, in modes that hold 0.92% of the heat capacity. Half is carried by phonons that are faster than 2.1 km/s, and half by those that live longer than 14 ps. These medians follow whichever modes still carry the heat, so more scattering can raise them.", "By frequency, 14% of the heat is carried below 20 cm⁻¹, and from there, in steps of 10 cm⁻¹, the shares are 23, 23, 15, 14, 5 and 1%, with 5% above 80. By branch, counted from the lowest at each wavevector, the first 6 carry 30, 32, 32, 2, 2 and 1%, and the other 12 together 2%.", "These are the 8 modes with the largest shares of the heat on this mesh of 2,025 wavevectors, each with its number of equivalent wavevectors, its frequency, speed and lifetime, and their joint share: branch 3 at q = (0, 0, 1/9), ×2, 17 cm⁻¹, 3.4 km/s, 150 ps, 5.0%; branch 3 at q = (1/15, 0, 0), ×6, 21 cm⁻¹, 3.7 km/s, 38 ps, 4.6%; branch 2 at q = (0, 1/15, 1/9), ×6, 16 cm⁻¹, 2.2 km/s, 78 ps, 2.8%; branch 3 at q = (1/15, 0, 1/9), ×6, 24 cm⁻¹, 3.1 km/s, 32 ps, 2.3%; branch 2 at q = (1/15, 1/15, 1/9), ×12, 24 cm⁻¹, 2.6 km/s, 25 ps, 2.2%; branch 3 at q = (0, 1/15, 1/9), ×6, 28 cm⁻¹, 3.5 km/s, 20 ps, 1.9%; branch 1 at q = (1/15, 0, 1/9), ×6, 16 cm⁻¹, 2.4 km/s, 43 ps, 1.9%; branch 1 at q = (1/15, 1/15, 1/9), ×12, 21 cm⁻¹, 2.3 km/s, 28 ps, 1.9%. The modes nearest Γ also stand for the longer waves that the mesh misses, so their shares, and those of the lowest frequencies, depend on the mesh. The four-phonon rates are sampled at random, so the lifetime and share of a mode that is scattered mostly that way can be far off.", "It would be 40% higher without four-phonon scattering, the same with one isotope of each element, and 2% higher by relaxation times. Tunnelling between modes gives 7% of it, or 0.13 W/(m K), which is left out of the shares of the heat above. Our own correction for the longest sound waves, which phono3py's mesh samples poorly, gives 10% of the conductivity. In grains of 100 nm, whose walls scatter every phonon, it is 1.41 W/(m K), or 72% as much. That includes 0.13 W/(m K) of tunnelling, which was calculated again with the walls' scattering added to the modes' widths. Of the heat in those grains, tunnelling aside, half is carried below 41 cm⁻¹ and nine tenths below 66, and the lowest three branches carry 91%. With tunnelling, the conductivity within such a grain is 1.57 W/(m K) along a, 1.57 along b and 1.10 along c. Tunnelling isn't calculated again for the mean values without four-phonon scattering and with one isotope of each element, but is held at 0.13 W/(m K).", "By the fitted force constants, the lowest optical mode at Γ is 86 cm⁻¹, moving the atoms mostly perpendicular to c, with 97% of its kinetic energy on Sb; and the lowest mode of the waves that double the cell, at A, is 36 cm⁻¹, moving the atoms mostly perpendicular to c, with 61% of its kinetic energy on Am and 38% on Sb. Under 40 cm⁻¹ the fit can be off by tens of cm⁻¹, and can hide a weak instability. A mode can be low because its atoms are heavy, so these shares needn't show which atom is held most loosely.", "At 600 K its phonons are strongly damped. Heat then also shifts their frequencies, which is left out, and can change the value by a third or more.", "A separate calculation of its harmonic spectrum, by frozen waves, found no imaginary mode at its own wavevectors."]}, "run_times": {"this_property": ["Drawing of randomly displaced supercells: 1 s on 4 vCPUs (AMD EPYC).", "r²SCAN single point, 66 runs (spin-polarised): from 2.1 min (36 atoms, 24 k-points) to 31 min (60 atoms, 48 k-points) on 16 vCPUs (Intel Xeon), summing to 8.6 h.", "phono3py and FourPhonon, phonon Boltzmann transport with three-phonon scattering and randomly sampled four-phonon processes, after a fit of force constants to given forces (6 atoms, 2,025 three-phonon q-points): 3.0 min on 16 vCPUs (AMD EPYC).", "Together these used 139 vCPU-hours."]}}